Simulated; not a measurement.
{"formula": "CeCm4N5", "space_group": "R-3m", "property": "electric field gradients and quadrupole couplings", "method": {"name": "r²SCAN", "program": "dft", "known_error": "In our tests on 74 crystals, none a known magnet or with a U, 83 quadrupole couplings lay typically 10% from the measured ones, but small ones can be far off, and in four salts with nearly degenerate d orbitals Fe's Mössbauer splittings were mostly 1.6 to 3 times too large."}, "notes": ["The gradients are for atoms at rest. Vzz is the tensor's principal value of largest size. A coupling is the size of eQVzz/h, for the isotope's tabulated quadrupole moment Q (Stone, IAEA, INDC(NDS)-0833, 2021). A site's number counts its element's sites in the structure's order.", "Spin–orbit coupling is left out, which can move the gradients at and beside Ce and Cm. In our tests it moved some heavy elements' by next to nothing, and Bi's in Bi₂Se₃ by over half.", "The gradients are those of the magnetic state, whose order, uneven filling of the orbitals or slight distortion can give a site a gradient or an asymmetry that the structure's symmetry forbids. Where it makes a site's atoms differ, the largest is given. An NQR line leaves out the hyperfine field of that order, which would split it.", "The remaining notes are on the crystal's structure and ground state.", "Nearly all the compounds of Cm from which the hull is built are copies of like elements' compounds, so a missing competing phase is likelier than usual.", "r²SCAN leaves the 4f electron of trivalent Ce at the Fermi level, which can make an insulator a metal. A partly filled 4f shell has several states in r²SCAN, and a calculation can end in one that is up to 0.1 eV per atom above the lowest.", "r²SCAN can give a metal moments that are too large, or that the real one lacks, and can choose the wrong order."], "caution": "The crystal's structure or ground state is in some doubt; see the notes after the results.", "structure": {"cell": {"a": 3.565, "c": 43.686}, "sites": [["Ce", "3a", 0, 0, 0], ["Cm", "6c", 0, 0, 0.1998], ["Cm", "6c", 0, 0, 0.4008], ["N", "3b", 0, 0, 0.5], ["N", "6c", 0, 0, 0.0998], ["N", "6c", 0, 0, 0.3006]], "relaxed_in": "r²SCAN", "starting_structure": "a guess, made by putting other elements into another crystal's structure, with its cell estimated from like compounds, by learned potentials and a fit to DFT's volumes"}, "values": {"sites": {"Ce": {"Vzz_1e21_V_per_m2": null}, "Cm1": {"Vzz_1e21_V_per_m2": null}, "Cm2": {"Vzz_1e21_V_per_m2": null}, "N1": {"Vzz_1e21_V_per_m2": 0.21, "asymmetry": 0.0, "Vzz_axis": "along c", "isotope": "14N", "quadrupole_coupling_size_MHz": 0.103, "highest_NQR_line_MHz": 0.077}, "N2": {"Vzz_1e21_V_per_m2": 0.18, "asymmetry": 0.0, "Vzz_axis": "along c", "isotope": "14N", "quadrupole_coupling_size_MHz": 0.09, "highest_NQR_line_MHz": 0.068}, "N3": {"Vzz_1e21_V_per_m2": 0.05, "asymmetry": 0.0, "Vzz_axis": "along c", "isotope": "14N", "quadrupole_coupling_size_MHz": 0.027, "highest_NQR_line_MHz": 0.02}}}, "ground_state": {"method": "r²SCAN", "program": "dft", "energy_above_hull_meV_per_atom": 0, "magnetic_order": "ferromagnetic", "kind_of_order_is_decided_in_this_method": false}, "notes_on_the_results": {"notes": ["In 10²¹ V/m², Vzz comes out as +2.22 (asymmetry 0.00) at Ce, −0.15 (asymmetry 0.00) at Cm1 and −0.69 (asymmetry 0.00) at Cm2. That isn't given as a value, since the f shell may be partly filled, and this calculation can't be relied on for which of its orbitals are filled.", "By Löwdin's projections, N1's p orbital along the axis of Vzz holds 1.36 electrons, and the two across it 1.37 each on average; N2's p orbital along the axis of Vzz holds 1.37 electrons, and the two across it 1.37 each on average; N3's p orbital along the axis of Vzz holds 1.36 electrons, and the two across it 1.37 each on average. These counts move charge from anions to cations, so they compare only between sites with like neighbours, and to about 0.03 electron. In our tests an imbalance of under 0.2 electron followed the gradient poorly.", "The remaining notes are on the crystal's structure and ground state.", "The magnetic order is undecided, since the lowest states are too close to rank with confidence."]}, "run_times": {"this_property": ["r²SCAN single point with electric field gradients, 2 runs (10 atoms, spin-polarised): 87 s (1,568 k-points) and 1.8 min (2,738 k-points) on 16 vCPUs (Intel Xeon).", "r²SCAN single point (10 atoms, 1,600 k-points, spin-polarised): 57 s on 16 vCPUs (AMD EPYC).", "Together these used 67 vCPU-minutes."]}}